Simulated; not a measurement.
{"formula": "ScRuRhIn", "space_group": "F-43m", "property": "relaxed structure and formation energy", "method": {"name": "r²SCAN", "program": "dft", "known_error": "On alloys and other crystals with few anions or none in our tests, it missed measured formation enthalpies by 0.05 eV per atom and volumes by 1.5% on average. Its competing phases and elements may have used any of our builds. Put on one zero, their energies agreed within 0.13 meV per atom in nine of ten, but about one magnetic run in fifty ended in another state."}, "notes": ["A learned potential took the relaxation's first steps, and DFT finished it. No distortion of lower symmetry was looked for, except any that an order of spins or orbitals brings, so the crystal may be unstable against one.", "The hull is built from a list of measured and predicted phases of these elements, in the same method. Most of those were relaxed by a learned potential and then loosely by DFT, which in a few left the potential's cell as it was.", "In our tests the cohesive energies of 22 transition metals missed by 0.4 eV per atom on average, and a compound carries its elements' errors in proportion.", "The states at the Fermi level are averaged over about 0.1 eV.", "The formation energy is relative to hcp Sc (ferromagnetic in r²SCAN, unlike the real metal; the moments lower that metal by about 40 meV per Sc atom), hcp Ru, fcc Rh and tetragonal In."], "values": {"formation_energy_eV_per_atom": -0.63, "energy_above_hull_meV_per_atom": 24, "cohesive_energy_eV_per_atom": 5.17, "band_gap_eV": 0.0, "states_at_fermi_level_per_eV_per_atom": 0.63, "unenhanced_sommerfeld_coefficient_mJ_per_K2_per_mol_of_atoms": 1.47, "density_g_per_cm3": 9.22, "volume_Å3_per_atom": 16.37, "magnetic_order": "none", "dimensions_of_bonding": 3, "is_polar": false, "nearest_neighbours_Å": {"Ru–In": 2.77, "Sc–Rh": 2.77, "Sc–Ru": 2.77}, "neighbours": {"Sc": "4 Ru at 2.77 Å, 4 Rh at 2.77 Å and 6 In at 3.20 Å", "Ru": "4 In at 2.77 Å, 4 Sc at 2.77 Å and 6 Rh at 3.20 Å", "Rh": "4 Sc at 2.77 Å, 4 In at 2.77 Å and 6 Ru at 3.20 Å", "In": "4 Ru at 2.77 Å, 4 Rh at 2.77 Å and 6 Sc at 3.20 Å"}, "lowest_mixture_of_other_formulas": [{"formula": "ScRh2In", "space_group": "Fm-3m", "share_of_atoms": 0.5, "formation_energy_eV_per_atom": -0.926, "structure_is_from": "the Materials Project"}, {"formula": "ScRu2", "space_group": "P6_3/mmc", "share_of_atoms": 0.288, "formation_energy_eV_per_atom": -0.404, "structure_is_from": "the Materials Project"}, {"formula": "RuIn3", "space_group": "P4_2/mnm", "share_of_atoms": 0.154, "formation_energy_eV_per_atom": -0.243, "structure_is_from": "the Materials Project"}, {"formula": "Sc3Ru2In", "space_group": "P4/mmm", "share_of_atoms": 0.058, "formation_energy_eV_per_atom": -0.643, "structure_is_from": "OQMD"}], "energy_above_that_mixture_meV_per_atom": 24}, "structure": {"cell": {"a": 6.398}, "sites": [["Sc", "4a", 0, 0, 0], ["Ru", "4c", 0.25, 0.25, 0.25], ["Rh", "4d", 0.75, 0.75, 0.75], ["In", "4b", 0.5, 0.5, 0.5]], "relaxed_in": "r²SCAN", "before_relaxation": {"source": "a calculated one from the Alexandria database", "space_group": "F-43m", "cell": {"a": 6.445}, "sites": [["Sc", "4a", 0, 0, 0], ["Ru", "4c", 0.25, 0.25, 0.25], ["Rh", "4d", 0.75, 0.75, 0.75], ["In", "4b", 0.5, 0.5, 0.5]]}}, "notes_on_the_results": {"notes": ["Another structure of this formula, one from Alexandria in space group Pmmm, lies 22 meV per atom below the crystal. That structure has a formation energy of −0.653 eV per atom and 16.3 Å³ per atom, and is listed with 4 atoms in its primitive cell. On its own mesh of k-points, that structure's gap is zero in r²SCAN.", "No lower state came from starting with parallel or opposed spins."]}, "run_times": {"relaxation_and_ground_state": ["The learned potential PET-MAD, first guess at the structure, which DFT may not use (4 atoms): 11 s on 4 vCPUs (AMD EPYC).", "r²SCAN single point, 7 runs: from 6 s (4 atoms, 8×8×8 k-mesh, spin-polarised, light settings) to 29 s (8 atoms, 256 k-points, spin-polarised, light settings) on 4 vCPUs (Intel Xeon), summing to 95 s.", "r²SCAN relaxation, 2 runs (4 atoms, 4 steps): 10 s (8×8×8 k-mesh) and 24 s (15×15×15 k-mesh) on 4 vCPUs (Intel Xeon).", "r²SCAN single point with band energies (4 atoms, 9×9×9 k-mesh, bands at 132 k-points): 16 s on 4 vCPUs (Intel Xeon).", "Together these used 10 vCPU-minutes."]}}